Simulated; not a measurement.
{"formula": "Bi12GeO20", "space_group": "I23", "property": "relaxed structure and ground state", "method": {"name": "r²SCAN", "program": "dft", "spin_orbit_shift_from": {"band gap": "r²SCAN+SOC", "formation energy": "r²SCAN+SOC"}, "in_general": "The crystal is relaxed with density functional theory in a plane-wave PAW code, using r²SCAN, a meta-GGA functional, with spin. DFT starts from a learned potential's guess (PET-MAD or PET-OMat) where that lies near the starting structure, and from the starting structure too where the guess goes far. A few collinear magnetic orders are tried wherever a moment survives, and the relaxation keeps the starting symmetry unless such an order lowers it. All this is at 0 K, for perfectly ordered crystals, without zero-point energy, spin–orbit coupling, a Hubbard U or long-range dispersion forces.", "caveats": ["The edges weren't searched for, so the gap with spin–orbit coupling may be narrower."]}, "structure": {"cell": {"a": 10.191}, "sites": [["Bi", "24f", 0.0165, 0.1762, 0.6813], ["Ge", "2a", 0, 0, 0], ["O", "8c", 0.1003, 0.1003, 0.1003], ["O", "8c", 0.3049, 0.3049, 0.3049], ["O", "24f", 0.0127, 0.3663, 0.2515]], "relaxed_in": "r²SCAN", "starting_structure": "a measured one from the Crystallography Open Database", "before_relaxation": {"space_group": "I23", "cell": {"a": 10.145}, "sites": [["Bi", "24f", 0.0157, 0.1759, 0.6816], ["Ge", "2a", 0, 0, 0], ["O", "8c", 0.0977, 0.0977, 0.0977], ["O", "8c", 0.3019, 0.3019, 0.3019], ["O", "24f", 0.0145, 0.3655, 0.2477]]}}, "values": {"volume_Å3_per_atom": 16.04, "density_g_per_cm3": 9.1, "formation_energy_eV_per_atom": -1.363, "cohesive_energy_eV_per_atom": 4.03, "band_gap_eV": 2.94, "least_direct_gap_eV": 3.28, "formation_energy_with_spin_orbit_eV_per_atom": -1.208, "band_gap_with_spin_orbit_eV": 2.62, "magnetic_order": "none"}, "measured": ["Measured at an unlisted temperature: a = 10.145 Å (Abrahams et al., Journal of Chemical Physics 47, 4034, 1967; COD 1534137). The relaxed volume is 1.4% larger. In the measured cell, the relaxed fractional coordinates put every atom within 0.06 Å of its measured place."], "notes_on_the_results": {"notes": ["Relaxed Bi₁₂GeO₂₀: space group I23, 33 atoms in the primitive cell, 16.04 Å³ per atom, 9.10 g/cm³", "Neighbours: Bi has 5 O (3 at 2.08 to 2.22 and 2 at 2.61 to 2.64 Å) [1 more O at 3.11 Å]. Ge has 4 O at 1.77 Å [GeO₄ tetrahedron]. O1 has 1 Ge at 1.77 Å and 3 Bi at 2.64 Å. O2 has 3 Bi at 2.22 Å. O3 has 3 Bi (1 at 2.08, 1 at 2.22 and 1 at 2.61 Å, the nearest two 120° apart). The shortest Bi–Bi distance is 3.61 Å and Bi–Ge 3.72 Å.", "Formation energy: −1.363 eV per atom, from rhombohedral Bi (space group R-3m), Ge (space group Fd-3m) and O₂ molecules.", "Magnetism: no moments survive from a start with parallel spins.", "Band gap (r²SCAN): 2.94 eV, indirect, from Γ to H. The least direct gap is 3.28 eV, at a point near k = (0.6, 0, 0). Here k is in the reciprocal axes of the conventional cell.", "Band gap in r²SCAN, with spin–orbit coupling: 2.62 eV, against 2.94 eV without it. The edges weren't searched for, so the gap with it may be narrower. With it the least direct gap is 2.84 eV.", "In r²SCAN the coupling raises the formation energy by 0.155 eV per atom, to −1.208."]}, "run_times": {"this_calculation": ["r²SCAN single point, 2 runs (33 atoms, 3×3×3 k-mesh): 35 s and 85 s (spin-polarised) on 4 vCPUs.", "r²SCAN relaxation, 2 runs (33 atoms): 31 s (5×5×5 k-mesh, 2 steps) and 46 s (3×3×3 k-mesh, 7 steps) on 16 vCPUs (Intel Xeon).", "r²SCAN single point with band energies, 2 runs (33 atoms, 3×3×3 k-mesh): 35 s (bands at 37 k-points) and 72 s (bands at 25 k-points) on 16 vCPUs.", "r²SCAN+SOC single point with band energies (33 atoms, 3×3×3 k-mesh, bands at 10 k-points): 4.0 min on 16 vCPUs (AMD EPYC).", "Together these used 2.0 vCPU-hours."]}}